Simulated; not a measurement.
{"series": "O, at the dangling bond that H168 leaves in a stack of Si₃N₄ on the polar faces of Al₀.₂₅Ga₀.₇₅N, and in stacks of the same bonding, by the channel's share of Al", "what_changes": "the channel's share of Al", "about": "These values are gathered from the members' own records, and the series may have further members that aren't given here. A pair of members is compared in the methods that have both. The methods disagree on it if two put it in opposite orders, each by more than any stated margin, and it's otherwise too close to tell if one is within that margin. Signs are counted likewise. A percentage is null where the mean size is within the margin. Agreement between methods doesn't show that they're right.", "quantities": [{"quantity": "the binding energy against the free atoms or radicals, in eV, with the Fermi level at mid-gap in the material that each member names", "methods_and_checks": [{"for": ["0%: a dangling bond on Si, backed by three N, with GaN"], "about": "Plane-wave PAW DFT, with waves that fade out about a cutoff of 510 eV and end at 561, the one k-point (¼, ¼, ¼) and 0.01 eV of Gaussian smearing. The meta-GGA r²SCAN and the screened hybrid HSE06 each relaxed all the atoms, at a fixed lattice. The learned potential PET-MAD proposed the forms. Each defect is in its lowest held charge, and a group such as OH is whole unless a note says otherwise. A layer's band edges are calculated apart, in the same functional on a k-mesh, and lined up by the potential at its inner atoms. They are the bulk material's, and lack a thin layer's confinement, though a monolayer's are those of the lone sheet. A crystal's have r²SCAN's shift from spin–orbit coupling, which nothing else has, and a glass's lie in the tails of its bands. Against 10 measured activation energies of H₂'s reaction with dangling bonds and of the H's loss, with zero-point terms, HSE06 was 0.35 eV off on average (16% of their size). That missed our marks, but beat predicting no change between like cases. The others' mean misses were: HISS 0.36 eV (17%), r²SCAN 0.39 eV (18%). At the Si and Ge of a channel, its barriers counted from H₂ in the gas were on average 0.33 eV too low (21%), and its energies to free an H atom 0.48 eV too high (18%). Some of the measured barriers count from H₂ dissolved in the oxide, which could move that first error by 0.1 eV (6%) either way. Those are all in Si, SiGe, SiC or SiO₂, and no other material's, passivant's or step's energy was checked. r²SCAN's anharmonic X–H stretches were on average 2.6% from 12 measured ones, some of them on free surfaces. That failed our check, as it did no better between like cases than predicting no change. Against 10 measured levels of dangling bonds at Si and SiC under SiO₂, HSE06 was 0.58 eV off on average (28% of the gap). That failed our check, as it did no better between like cases than predicting no change. On Si its +1/0 levels were on average 0.31 eV too low (28%), and its 0/−1 levels 0.13 eV too high (12%). On SiC those of a C adatom over a second-layer C, which may not be the measured centre, were 2.01 eV too high (62%). On the hollow site, which was tried afterwards, its +1/0 level was 0.43 eV too low (13%), and its 0/−1 level 0.92 eV too high (28%). Against 46 measured levels of main-group defects in bulk crystals, placed in the middle of such stacks' channels, HSE06 gave a value for 43, and was 0.13 eV off on average (7% of the gap). That missed our marks, but beat predicting no change between like cases. Against 24 measured levels of transition metals placed likewise, HSE06 was 0.18 eV off on average (13% of the gap). That passed our check. Against 9 measured levels in insulators, which are less surely assigned, HSE06 gave a value for 7, and was 0.54 eV off on average (8% of the insulator's calculated gap), mostly too low. That missed our marks, but beat predicting no change between like cases. Against 36 measured valence offsets at insulators, HSE06 was 0.73 eV off on average (36% of their size), mostly too low. That missed our marks, but beat predicting no change between like cases. HSE06's isotropic hyperfine couplings were a median of 22% from 9 measured ones. That missed our marks, but beat predicting no change between like cases. For Si₃N₄ on the polar faces of GaN, the HSE06 barrier for holes from amorphous Si₃N₄ into GaN, at its (0001) face, is 0.10 eV (23%) over the median of 4 laboratories' measurements, which span 1.6 eV. For Si₃N₄ on the polar faces of GaN, the HSE06 barrier for holes from GaN into amorphous Si₃N₄, at its (000-1) face, is 0.51 eV (11% of the latter layer's calculated gap) under the median of 2 laboratories' measurements. At the nitride's K centre (a dangling bond on Si with three N behind it), HSE06 had the neutral's spin on that Si, as measured, at 6 of 6 sites, and the measured negative U at 2 of 6 sites (with no value at 1). The mean of its two levels was 1.22 eV too low (27% of the gap). This is no independent check. "}, {"for": ["25%: a dangling bond on Si, backed by three N, with Al₀.₂₅Ga₀.₇₅N"], "about": "Plane-wave PAW DFT, with waves that fade out about a cutoff of 510 eV and end at 561, the one k-point (¼, ¼, ¼) and 0.01 eV of Gaussian smearing. The meta-GGA r²SCAN and the screened hybrid HSE06 each relaxed all the atoms, at a fixed lattice. The learned potential PET-MAD proposed the forms. Each defect is in its lowest held charge, and a group such as OH is whole unless a note says otherwise. A layer's band edges are calculated apart, in the same functional on a k-mesh, and lined up by the potential at its inner atoms. They are the bulk material's, and lack a thin layer's confinement, though a monolayer's are those of the lone sheet. A crystal's have r²SCAN's shift from spin–orbit coupling, which nothing else has, and a glass's lie in the tails of its bands. Against 10 measured activation energies of H₂'s reaction with dangling bonds and of the H's loss, with zero-point terms, HSE06 was 0.35 eV off on average (16% of their size). That missed our marks, but beat predicting no change between like cases. The others' mean misses were: HISS 0.36 eV (17%), r²SCAN 0.39 eV (18%). At the Si and Ge of a channel, its barriers counted from H₂ in the gas were on average 0.33 eV too low (21%), and its energies to free an H atom 0.48 eV too high (18%). Some of the measured barriers count from H₂ dissolved in the oxide, which could move that first error by 0.1 eV (6%) either way. Those are all in Si, SiGe, SiC or SiO₂, and no other material's, passivant's or step's energy was checked. r²SCAN's anharmonic X–H stretches were on average 2.6% from 12 measured ones, some of them on free surfaces. That failed our check, as it did no better between like cases than predicting no change. Against 10 measured levels of dangling bonds at Si and SiC under SiO₂, HSE06 was 0.58 eV off on average (28% of the gap). That failed our check, as it did no better between like cases than predicting no change. On Si its +1/0 levels were on average 0.31 eV too low (28%), and its 0/−1 levels 0.13 eV too high (12%). On SiC those of a C adatom over a second-layer C, which may not be the measured centre, were 2.01 eV too high (62%). On the hollow site, which was tried afterwards, its +1/0 level was 0.43 eV too low (13%), and its 0/−1 level 0.92 eV too high (28%). Against 46 measured levels of main-group defects in bulk crystals, placed in the middle of such stacks' channels, HSE06 gave a value for 43, and was 0.13 eV off on average (7% of the gap). That missed our marks, but beat predicting no change between like cases. Against 24 measured levels of transition metals placed likewise, HSE06 was 0.18 eV off on average (13% of the gap). That passed our check. Against 9 measured levels in insulators, which are less surely assigned, HSE06 gave a value for 7, and was 0.54 eV off on average (8% of the insulator's calculated gap), mostly too low. That missed our marks, but beat predicting no change between like cases. Against 36 measured valence offsets at insulators, HSE06 was 0.73 eV off on average (36% of their size), mostly too low. That missed our marks, but beat predicting no change between like cases. HSE06's isotropic hyperfine couplings were a median of 22% from 9 measured ones. That missed our marks, but beat predicting no change between like cases. For Si₃N₄ on the polar faces of Al₀.₂₅Ga₀.₇₅N, the HSE06 barrier for holes from Al₀.₂₅Ga₀.₇₅N into amorphous Si₃N₄, at its (0001) face, is 0.83 eV (19% of the latter layer's calculated gap) under one laboratory's measurement. For Si₃N₄ on the polar faces of Al₀.₂₅Ga₀.₇₅N, the HSE06 barrier for electrons from Al₀.₂₅Ga₀.₇₅N into amorphous Si₃N₄, at its (0001) face, is 0.70 eV (94%) over one laboratory's measurement. At the nitride's K centre (a dangling bond on Si with three N behind it), HSE06 had the neutral's spin on that Si, as measured, at 6 of 6 sites, and the measured negative U at 2 of 6 sites (with no value at 1). The mean of its two levels was 1.22 eV too low (27% of the gap). This is no independent check. "}], "members": [{"member": "0%: a dangling bond on Si, backed by three N, with GaN", "note": "At mid-gap HSE06 has the charge +1 when bare, and +1 with the passivant. The stack was built round an H atom at this site, so a larger passivant may have less room than one that was there as the insulator grew. In HSE06 the passivant isn't only a cap, as it also bonds to other atoms: in charge +1 and −1, Si227; in charge 0, Ga23. Such a charge's energies aren't those of one bond. With the passivant: In charge 0 the atoms ended in different forms in HSE06 and r²SCAN, so part of their difference is one of structure. With the passivant: In HSE06's charge +1 the defect's rebonding has left Si222 short of a bond, about 4 Å away and 3.1 Å into the amorphous Si₃N₄ from interface 2, the N face, (000-1), of GaN under Si₃N₄. A carrier on such an atom counts as staying at the defect, but the place given and the model of the images don't follow it there. ", "HSE06": 5.16, "HISS": 5.36, "r²SCAN": 5.4}, {"member": "25%: a dangling bond on Si, backed by three N, with Al₀.₂₅Ga₀.₇₅N", "note": "At mid-gap HSE06 has the charge +1 when bare, and +1 with the passivant. The stack was built round an H atom at this site, so a larger passivant may have less room than one that was there as the insulator grew. In HSE06 the passivant isn't only a cap, as it also bonds to other atoms: in charge +1 and −1, Si227; in charge 0, Al23. Such a charge's energies aren't those of one bond. With the passivant: In HSE06's charge +1 the defect's rebonding has left Si222 short of a bond, about 4 Å away and 3.1 Å into the amorphous Si₃N₄ from interface 2, the N face, (000-1), of Al₀.₂₅Ga₀.₇₅N under Si₃N₄. A carrier on such an atom counts as staying at the defect, but the place given and the model of the images don't follow it there. ", "HSE06": 5.3, "HISS": 5.48, "r²SCAN": 5.55}], "agreement": {"margin": 0.05, "all methods": {"on_each_member's_sign": {"agree": 2, "disagree": 0}, "on_each_pair's_order": {"agree": 1, "disagree": 0}}, "HISS against HSE06": {"on_each_member's_sign": {"agree": 2, "disagree": 0}, "on_each_pair's_order": {"agree": 1, "disagree": 0}, "mean_difference": 0.19, "mean_absolute_difference_as_percent_of_the_mean_size": 3.6, "mean_absolute_difference_in_changes_between_members_as_percent_of_their_mean_size": 14.3}, "r²SCAN against HSE06": {"on_each_member's_sign": {"agree": 2, "disagree": 0}, "on_each_pair's_order": {"agree": 1, "disagree": 0}, "mean_difference": 0.245, "mean_absolute_difference_as_percent_of_the_mean_size": 4.7, "mean_absolute_difference_in_changes_between_members_as_percent_of_their_mean_size": 7.1}}}, {"quantity": "the energy that passivation takes up, in eV, with atoms exchanged with their elements and the Fermi level at mid-gap in the material that each member names", "methods_and_checks": [{"for": ["0%: a dangling bond on Si, backed by three N, with GaN"], "about": "Plane-wave PAW DFT, with waves that fade out about a cutoff of 510 eV and end at 561, the one k-point (¼, ¼, ¼) and 0.01 eV of Gaussian smearing. The meta-GGA r²SCAN and the screened hybrid HSE06 each relaxed all the atoms, at a fixed lattice. The learned potential PET-MAD proposed the forms. Each defect is in its lowest held charge, and a group such as OH is whole unless a note says otherwise. A layer's band edges are calculated apart, in the same functional on a k-mesh, and lined up by the potential at its inner atoms. They are the bulk material's, and lack a thin layer's confinement, though a monolayer's are those of the lone sheet. A crystal's have r²SCAN's shift from spin–orbit coupling, which nothing else has, and a glass's lie in the tails of its bands. Against 10 measured activation energies of H₂'s reaction with dangling bonds and of the H's loss, with zero-point terms, HSE06 was 0.35 eV off on average (16% of their size). That missed our marks, but beat predicting no change between like cases. The others' mean misses were: HISS 0.36 eV (17%), r²SCAN 0.39 eV (18%). At the Si and Ge of a channel, its barriers counted from H₂ in the gas were on average 0.33 eV too low (21%), and its energies to free an H atom 0.48 eV too high (18%). Some of the measured barriers count from H₂ dissolved in the oxide, which could move that first error by 0.1 eV (6%) either way. Those are all in Si, SiGe, SiC or SiO₂, and no other material's, passivant's or step's energy was checked. r²SCAN's anharmonic X–H stretches were on average 2.6% from 12 measured ones, some of them on free surfaces. That failed our check, as it did no better between like cases than predicting no change. Against 10 measured levels of dangling bonds at Si and SiC under SiO₂, HSE06 was 0.58 eV off on average (28% of the gap). That failed our check, as it did no better between like cases than predicting no change. On Si its +1/0 levels were on average 0.31 eV too low (28%), and its 0/−1 levels 0.13 eV too high (12%). On SiC those of a C adatom over a second-layer C, which may not be the measured centre, were 2.01 eV too high (62%). On the hollow site, which was tried afterwards, its +1/0 level was 0.43 eV too low (13%), and its 0/−1 level 0.92 eV too high (28%). Against 46 measured levels of main-group defects in bulk crystals, placed in the middle of such stacks' channels, HSE06 gave a value for 43, and was 0.13 eV off on average (7% of the gap). That missed our marks, but beat predicting no change between like cases. Against 24 measured levels of transition metals placed likewise, HSE06 was 0.18 eV off on average (13% of the gap). That passed our check. Against 9 measured levels in insulators, which are less surely assigned, HSE06 gave a value for 7, and was 0.54 eV off on average (8% of the insulator's calculated gap), mostly too low. That missed our marks, but beat predicting no change between like cases. Against 36 measured valence offsets at insulators, HSE06 was 0.73 eV off on average (36% of their size), mostly too low. That missed our marks, but beat predicting no change between like cases. HSE06's isotropic hyperfine couplings were a median of 22% from 9 measured ones. That missed our marks, but beat predicting no change between like cases. For Si₃N₄ on the polar faces of GaN, the HSE06 barrier for holes from amorphous Si₃N₄ into GaN, at its (0001) face, is 0.10 eV (23%) over the median of 4 laboratories' measurements, which span 1.6 eV. For Si₃N₄ on the polar faces of GaN, the HSE06 barrier for holes from GaN into amorphous Si₃N₄, at its (000-1) face, is 0.51 eV (11% of the latter layer's calculated gap) under the median of 2 laboratories' measurements. At the nitride's K centre (a dangling bond on Si with three N behind it), HSE06 had the neutral's spin on that Si, as measured, at 6 of 6 sites, and the measured negative U at 2 of 6 sites (with no value at 1). The mean of its two levels was 1.22 eV too low (27% of the gap). This is no independent check. "}, {"for": ["25%: a dangling bond on Si, backed by three N, with Al₀.₂₅Ga₀.₇₅N"], "about": "Plane-wave PAW DFT, with waves that fade out about a cutoff of 510 eV and end at 561, the one k-point (¼, ¼, ¼) and 0.01 eV of Gaussian smearing. The meta-GGA r²SCAN and the screened hybrid HSE06 each relaxed all the atoms, at a fixed lattice. The learned potential PET-MAD proposed the forms. Each defect is in its lowest held charge, and a group such as OH is whole unless a note says otherwise. A layer's band edges are calculated apart, in the same functional on a k-mesh, and lined up by the potential at its inner atoms. They are the bulk material's, and lack a thin layer's confinement, though a monolayer's are those of the lone sheet. A crystal's have r²SCAN's shift from spin–orbit coupling, which nothing else has, and a glass's lie in the tails of its bands. Against 10 measured activation energies of H₂'s reaction with dangling bonds and of the H's loss, with zero-point terms, HSE06 was 0.35 eV off on average (16% of their size). That missed our marks, but beat predicting no change between like cases. The others' mean misses were: HISS 0.36 eV (17%), r²SCAN 0.39 eV (18%). At the Si and Ge of a channel, its barriers counted from H₂ in the gas were on average 0.33 eV too low (21%), and its energies to free an H atom 0.48 eV too high (18%). Some of the measured barriers count from H₂ dissolved in the oxide, which could move that first error by 0.1 eV (6%) either way. Those are all in Si, SiGe, SiC or SiO₂, and no other material's, passivant's or step's energy was checked. r²SCAN's anharmonic X–H stretches were on average 2.6% from 12 measured ones, some of them on free surfaces. That failed our check, as it did no better between like cases than predicting no change. Against 10 measured levels of dangling bonds at Si and SiC under SiO₂, HSE06 was 0.58 eV off on average (28% of the gap). That failed our check, as it did no better between like cases than predicting no change. On Si its +1/0 levels were on average 0.31 eV too low (28%), and its 0/−1 levels 0.13 eV too high (12%). On SiC those of a C adatom over a second-layer C, which may not be the measured centre, were 2.01 eV too high (62%). On the hollow site, which was tried afterwards, its +1/0 level was 0.43 eV too low (13%), and its 0/−1 level 0.92 eV too high (28%). Against 46 measured levels of main-group defects in bulk crystals, placed in the middle of such stacks' channels, HSE06 gave a value for 43, and was 0.13 eV off on average (7% of the gap). That missed our marks, but beat predicting no change between like cases. Against 24 measured levels of transition metals placed likewise, HSE06 was 0.18 eV off on average (13% of the gap). That passed our check. Against 9 measured levels in insulators, which are less surely assigned, HSE06 gave a value for 7, and was 0.54 eV off on average (8% of the insulator's calculated gap), mostly too low. That missed our marks, but beat predicting no change between like cases. Against 36 measured valence offsets at insulators, HSE06 was 0.73 eV off on average (36% of their size), mostly too low. That missed our marks, but beat predicting no change between like cases. HSE06's isotropic hyperfine couplings were a median of 22% from 9 measured ones. That missed our marks, but beat predicting no change between like cases. For Si₃N₄ on the polar faces of Al₀.₂₅Ga₀.₇₅N, the HSE06 barrier for holes from Al₀.₂₅Ga₀.₇₅N into amorphous Si₃N₄, at its (0001) face, is 0.83 eV (19% of the latter layer's calculated gap) under one laboratory's measurement. For Si₃N₄ on the polar faces of Al₀.₂₅Ga₀.₇₅N, the HSE06 barrier for electrons from Al₀.₂₅Ga₀.₇₅N into amorphous Si₃N₄, at its (0001) face, is 0.70 eV (94%) over one laboratory's measurement. At the nitride's K centre (a dangling bond on Si with three N behind it), HSE06 had the neutral's spin on that Si, as measured, at 6 of 6 sites, and the measured negative U at 2 of 6 sites (with no value at 1). The mean of its two levels was 1.22 eV too low (27% of the gap). This is no independent check. "}], "members": [{"member": "0%: a dangling bond on Si, backed by three N, with GaN", "note": "At mid-gap HSE06 has the charge +1 when bare, and +1 with the passivant. The stack was built round an H atom at this site, so a larger passivant may have less room than one that was there as the insulator grew. In HSE06 the passivant isn't only a cap, as it also bonds to other atoms: in charge +1 and −1, Si227; in charge 0, Ga23. Such a charge's energies aren't those of one bond. With the passivant: In charge 0 the atoms ended in different forms in HSE06 and r²SCAN, so part of their difference is one of structure. With the passivant: In HSE06's charge +1 the defect's rebonding has left Si222 short of a bond, about 4 Å away and 3.1 Å into the amorphous Si₃N₄ from interface 2, the N face, (000-1), of GaN under Si₃N₄. A carrier on such an atom counts as staying at the defect, but the place given and the model of the images don't follow it there. ", "HSE06": -2.45, "HISS": -2.83, "r²SCAN": -2.57}, {"member": "25%: a dangling bond on Si, backed by three N, with Al₀.₂₅Ga₀.₇₅N", "note": "At mid-gap HSE06 has the charge +1 when bare, and +1 with the passivant. The stack was built round an H atom at this site, so a larger passivant may have less room than one that was there as the insulator grew. In HSE06 the passivant isn't only a cap, as it also bonds to other atoms: in charge +1 and −1, Si227; in charge 0, Al23. Such a charge's energies aren't those of one bond. With the passivant: In HSE06's charge +1 the defect's rebonding has left Si222 short of a bond, about 4 Å away and 3.1 Å into the amorphous Si₃N₄ from interface 2, the N face, (000-1), of Al₀.₂₅Ga₀.₇₅N under Si₃N₄. A carrier on such an atom counts as staying at the defect, but the place given and the model of the images don't follow it there. ", "HSE06": -2.59, "HISS": -2.95, "r²SCAN": -2.73}], "agreement": {"margin": 0.05, "all methods": {"on_each_member's_sign": {"agree": 2, "disagree": 0}, "on_each_pair's_order": {"agree": 1, "disagree": 0}}, "HISS against HSE06": {"on_each_member's_sign": {"agree": 2, "disagree": 0}, "on_each_pair's_order": {"agree": 1, "disagree": 0}, "mean_difference": -0.37, "mean_absolute_difference_as_percent_of_the_mean_size": 14.7, "mean_absolute_difference_in_changes_between_members_as_percent_of_their_mean_size": 14.3}, "r²SCAN against HSE06": {"on_each_member's_sign": {"agree": 2, "disagree": 0}, "on_each_pair's_order": {"agree": 1, "disagree": 0}, "mean_difference": -0.13, "mean_absolute_difference_as_percent_of_the_mean_size": 5.2, "mean_absolute_difference_in_changes_between_members_as_percent_of_their_mean_size": 14.3}}}, {"quantity": "the level +1/0 with the passivant, in eV over the valence edge of the material that each member names", "methods_and_checks": [{"for": ["0%: a dangling bond on Si, backed by three N, with GaN"], "about": "Plane-wave PAW DFT, with waves that fade out about a cutoff of 510 eV and end at 561, the one k-point (¼, ¼, ¼) and 0.01 eV of Gaussian smearing. The meta-GGA r²SCAN and the screened hybrid HSE06 each relaxed all the atoms, at a fixed lattice. The learned potential PET-MAD proposed the forms. Each defect is in its lowest held charge, and a group such as OH is whole unless a note says otherwise. A layer's band edges are calculated apart, in the same functional on a k-mesh, and lined up by the potential at its inner atoms. They are the bulk material's, and lack a thin layer's confinement, though a monolayer's are those of the lone sheet. A crystal's have r²SCAN's shift from spin–orbit coupling, which nothing else has, and a glass's lie in the tails of its bands. Against 10 measured activation energies of H₂'s reaction with dangling bonds and of the H's loss, with zero-point terms, HSE06 was 0.35 eV off on average (16% of their size). That missed our marks, but beat predicting no change between like cases. The others' mean misses were: HISS 0.36 eV (17%), r²SCAN 0.39 eV (18%). At the Si and Ge of a channel, its barriers counted from H₂ in the gas were on average 0.33 eV too low (21%), and its energies to free an H atom 0.48 eV too high (18%). Some of the measured barriers count from H₂ dissolved in the oxide, which could move that first error by 0.1 eV (6%) either way. Those are all in Si, SiGe, SiC or SiO₂, and no other material's, passivant's or step's energy was checked. r²SCAN's anharmonic X–H stretches were on average 2.6% from 12 measured ones, some of them on free surfaces. That failed our check, as it did no better between like cases than predicting no change. Against 10 measured levels of dangling bonds at Si and SiC under SiO₂, HSE06 was 0.58 eV off on average (28% of the gap). That failed our check, as it did no better between like cases than predicting no change. On Si its +1/0 levels were on average 0.31 eV too low (28%), and its 0/−1 levels 0.13 eV too high (12%). On SiC those of a C adatom over a second-layer C, which may not be the measured centre, were 2.01 eV too high (62%). On the hollow site, which was tried afterwards, its +1/0 level was 0.43 eV too low (13%), and its 0/−1 level 0.92 eV too high (28%). Against 46 measured levels of main-group defects in bulk crystals, placed in the middle of such stacks' channels, HSE06 gave a value for 43, and was 0.13 eV off on average (7% of the gap). That missed our marks, but beat predicting no change between like cases. Against 24 measured levels of transition metals placed likewise, HSE06 was 0.18 eV off on average (13% of the gap). That passed our check. Against 9 measured levels in insulators, which are less surely assigned, HSE06 gave a value for 7, and was 0.54 eV off on average (8% of the insulator's calculated gap), mostly too low. That missed our marks, but beat predicting no change between like cases. Against 36 measured valence offsets at insulators, HSE06 was 0.73 eV off on average (36% of their size), mostly too low. That missed our marks, but beat predicting no change between like cases. HSE06's isotropic hyperfine couplings were a median of 22% from 9 measured ones. That missed our marks, but beat predicting no change between like cases. For Si₃N₄ on the polar faces of GaN, the HSE06 barrier for holes from amorphous Si₃N₄ into GaN, at its (0001) face, is 0.10 eV (23%) over the median of 4 laboratories' measurements, which span 1.6 eV. For Si₃N₄ on the polar faces of GaN, the HSE06 barrier for holes from GaN into amorphous Si₃N₄, at its (000-1) face, is 0.51 eV (11% of the latter layer's calculated gap) under the median of 2 laboratories' measurements. At the nitride's K centre (a dangling bond on Si with three N behind it), HSE06 had the neutral's spin on that Si, as measured, at 6 of 6 sites, and the measured negative U at 2 of 6 sites (with no value at 1). The mean of its two levels was 1.22 eV too low (27% of the gap). This is no independent check. "}, {"for": ["25%: a dangling bond on Si, backed by three N, with Al₀.₂₅Ga₀.₇₅N"], "about": "Plane-wave PAW DFT, with waves that fade out about a cutoff of 510 eV and end at 561, the one k-point (¼, ¼, ¼) and 0.01 eV of Gaussian smearing. The meta-GGA r²SCAN and the screened hybrid HSE06 each relaxed all the atoms, at a fixed lattice. The learned potential PET-MAD proposed the forms. Each defect is in its lowest held charge, and a group such as OH is whole unless a note says otherwise. A layer's band edges are calculated apart, in the same functional on a k-mesh, and lined up by the potential at its inner atoms. They are the bulk material's, and lack a thin layer's confinement, though a monolayer's are those of the lone sheet. A crystal's have r²SCAN's shift from spin–orbit coupling, which nothing else has, and a glass's lie in the tails of its bands. Against 10 measured activation energies of H₂'s reaction with dangling bonds and of the H's loss, with zero-point terms, HSE06 was 0.35 eV off on average (16% of their size). That missed our marks, but beat predicting no change between like cases. The others' mean misses were: HISS 0.36 eV (17%), r²SCAN 0.39 eV (18%). At the Si and Ge of a channel, its barriers counted from H₂ in the gas were on average 0.33 eV too low (21%), and its energies to free an H atom 0.48 eV too high (18%). Some of the measured barriers count from H₂ dissolved in the oxide, which could move that first error by 0.1 eV (6%) either way. Those are all in Si, SiGe, SiC or SiO₂, and no other material's, passivant's or step's energy was checked. r²SCAN's anharmonic X–H stretches were on average 2.6% from 12 measured ones, some of them on free surfaces. That failed our check, as it did no better between like cases than predicting no change. Against 10 measured levels of dangling bonds at Si and SiC under SiO₂, HSE06 was 0.58 eV off on average (28% of the gap). That failed our check, as it did no better between like cases than predicting no change. On Si its +1/0 levels were on average 0.31 eV too low (28%), and its 0/−1 levels 0.13 eV too high (12%). On SiC those of a C adatom over a second-layer C, which may not be the measured centre, were 2.01 eV too high (62%). On the hollow site, which was tried afterwards, its +1/0 level was 0.43 eV too low (13%), and its 0/−1 level 0.92 eV too high (28%). Against 46 measured levels of main-group defects in bulk crystals, placed in the middle of such stacks' channels, HSE06 gave a value for 43, and was 0.13 eV off on average (7% of the gap). That missed our marks, but beat predicting no change between like cases. Against 24 measured levels of transition metals placed likewise, HSE06 was 0.18 eV off on average (13% of the gap). That passed our check. Against 9 measured levels in insulators, which are less surely assigned, HSE06 gave a value for 7, and was 0.54 eV off on average (8% of the insulator's calculated gap), mostly too low. That missed our marks, but beat predicting no change between like cases. Against 36 measured valence offsets at insulators, HSE06 was 0.73 eV off on average (36% of their size), mostly too low. That missed our marks, but beat predicting no change between like cases. HSE06's isotropic hyperfine couplings were a median of 22% from 9 measured ones. That missed our marks, but beat predicting no change between like cases. For Si₃N₄ on the polar faces of Al₀.₂₅Ga₀.₇₅N, the HSE06 barrier for holes from Al₀.₂₅Ga₀.₇₅N into amorphous Si₃N₄, at its (0001) face, is 0.83 eV (19% of the latter layer's calculated gap) under one laboratory's measurement. For Si₃N₄ on the polar faces of Al₀.₂₅Ga₀.₇₅N, the HSE06 barrier for electrons from Al₀.₂₅Ga₀.₇₅N into amorphous Si₃N₄, at its (0001) face, is 0.70 eV (94%) over one laboratory's measurement. At the nitride's K centre (a dangling bond on Si with three N behind it), HSE06 had the neutral's spin on that Si, as measured, at 6 of 6 sites, and the measured negative U at 2 of 6 sites (with no value at 1). The mean of its two levels was 1.22 eV too low (27% of the gap). This is no independent check. "}], "members": [{"member": "0%: a dangling bond on Si, backed by three N, with GaN", "note": "In HSE06 these two charges are never the lowest together. The stack was built round an H atom at this site, so a larger passivant may have less room than one that was there as the insulator grew. In HSE06 the passivant isn't only a cap, as it also bonds to other atoms: in charge +1 and −1, Si227; in charge 0, Ga23. Such a charge's energies aren't those of one bond. With the passivant: In charge 0 the atoms ended in different forms in HSE06 and r²SCAN, so part of their difference is one of structure. With the passivant: In HSE06's charge +1 the defect's rebonding has left Si222 short of a bond, about 4 Å away and 3.1 Å into the amorphous Si₃N₄ from interface 2, the N face, (000-1), of GaN under Si₃N₄. A carrier on such an atom counts as staying at the defect, but the place given and the model of the images don't follow it there. ", "HSE06": 2.98, "HISS": 3.42, "TASK": 2.15, "r²SCAN": 2.15}, {"member": "25%: a dangling bond on Si, backed by three N, with Al₀.₂₅Ga₀.₇₅N", "note": "In HSE06 these two charges are never the lowest together. The stack was built round an H atom at this site, so a larger passivant may have less room than one that was there as the insulator grew. In HSE06 the passivant isn't only a cap, as it also bonds to other atoms: in charge +1 and −1, Si227; in charge 0, Al23. Such a charge's energies aren't those of one bond. With the passivant: In HSE06's charge +1 the defect's rebonding has left Si222 short of a bond, about 4 Å away and 3.1 Å into the amorphous Si₃N₄ from interface 2, the N face, (000-1), of Al₀.₂₅Ga₀.₇₅N under Si₃N₄. A carrier on such an atom counts as staying at the defect, but the place given and the model of the images don't follow it there. ", "HSE06": 3.08, "HISS": 3.51, "TASK": 2.23, "r²SCAN": 2.21}], "agreement": {"margin": 0.05, "HISS against HSE06": {"on_each_member's_sign": {"agree": 2, "disagree": 0}, "on_each_pair's_order": {"agree": 1, "disagree": 0}, "mean_difference": 0.435, "mean_absolute_difference_as_percent_of_the_mean_size": 14.4, "mean_absolute_difference_in_changes_between_members_as_percent_of_their_mean_size": 10.0}, "TASK against HSE06": {"on_each_member's_sign": {"agree": 2, "disagree": 0}, "on_each_pair's_order": {"agree": 1, "disagree": 0}, "mean_difference": -0.84, "mean_absolute_difference_as_percent_of_the_mean_size": 27.7, "mean_absolute_difference_in_changes_between_members_as_percent_of_their_mean_size": 20.0}, "r²SCAN against HSE06": {"on_each_member's_sign": {"agree": 2, "disagree": 0}, "on_each_pair's_order": {"agree": 1, "disagree": 0}, "mean_difference": -0.85, "mean_absolute_difference_as_percent_of_the_mean_size": 28.1, "mean_absolute_difference_in_changes_between_members_as_percent_of_their_mean_size": 40.0}}}, {"quantity": "the level +1/−1 with the passivant, in eV over the valence edge of the material that each member names", "methods_and_checks": [{"for": ["0%: a dangling bond on Si, backed by three N, with GaN"], "about": "Plane-wave PAW DFT, with waves that fade out about a cutoff of 510 eV and end at 561, the one k-point (¼, ¼, ¼) and 0.01 eV of Gaussian smearing. The meta-GGA r²SCAN and the screened hybrid HSE06 each relaxed all the atoms, at a fixed lattice. The learned potential PET-MAD proposed the forms. Each defect is in its lowest held charge, and a group such as OH is whole unless a note says otherwise. A layer's band edges are calculated apart, in the same functional on a k-mesh, and lined up by the potential at its inner atoms. They are the bulk material's, and lack a thin layer's confinement, though a monolayer's are those of the lone sheet. A crystal's have r²SCAN's shift from spin–orbit coupling, which nothing else has, and a glass's lie in the tails of its bands. Against 10 measured activation energies of H₂'s reaction with dangling bonds and of the H's loss, with zero-point terms, HSE06 was 0.35 eV off on average (16% of their size). That missed our marks, but beat predicting no change between like cases. The others' mean misses were: HISS 0.36 eV (17%), r²SCAN 0.39 eV (18%). At the Si and Ge of a channel, its barriers counted from H₂ in the gas were on average 0.33 eV too low (21%), and its energies to free an H atom 0.48 eV too high (18%). Some of the measured barriers count from H₂ dissolved in the oxide, which could move that first error by 0.1 eV (6%) either way. Those are all in Si, SiGe, SiC or SiO₂, and no other material's, passivant's or step's energy was checked. r²SCAN's anharmonic X–H stretches were on average 2.6% from 12 measured ones, some of them on free surfaces. That failed our check, as it did no better between like cases than predicting no change. Against 10 measured levels of dangling bonds at Si and SiC under SiO₂, HSE06 was 0.58 eV off on average (28% of the gap). That failed our check, as it did no better between like cases than predicting no change. On Si its +1/0 levels were on average 0.31 eV too low (28%), and its 0/−1 levels 0.13 eV too high (12%). On SiC those of a C adatom over a second-layer C, which may not be the measured centre, were 2.01 eV too high (62%). On the hollow site, which was tried afterwards, its +1/0 level was 0.43 eV too low (13%), and its 0/−1 level 0.92 eV too high (28%). Against 46 measured levels of main-group defects in bulk crystals, placed in the middle of such stacks' channels, HSE06 gave a value for 43, and was 0.13 eV off on average (7% of the gap). That missed our marks, but beat predicting no change between like cases. Against 24 measured levels of transition metals placed likewise, HSE06 was 0.18 eV off on average (13% of the gap). That passed our check. Against 9 measured levels in insulators, which are less surely assigned, HSE06 gave a value for 7, and was 0.54 eV off on average (8% of the insulator's calculated gap), mostly too low. That missed our marks, but beat predicting no change between like cases. Against 36 measured valence offsets at insulators, HSE06 was 0.73 eV off on average (36% of their size), mostly too low. That missed our marks, but beat predicting no change between like cases. HSE06's isotropic hyperfine couplings were a median of 22% from 9 measured ones. That missed our marks, but beat predicting no change between like cases. For Si₃N₄ on the polar faces of GaN, the HSE06 barrier for holes from amorphous Si₃N₄ into GaN, at its (0001) face, is 0.10 eV (23%) over the median of 4 laboratories' measurements, which span 1.6 eV. For Si₃N₄ on the polar faces of GaN, the HSE06 barrier for holes from GaN into amorphous Si₃N₄, at its (000-1) face, is 0.51 eV (11% of the latter layer's calculated gap) under the median of 2 laboratories' measurements. At the nitride's K centre (a dangling bond on Si with three N behind it), HSE06 had the neutral's spin on that Si, as measured, at 6 of 6 sites, and the measured negative U at 2 of 6 sites (with no value at 1). The mean of its two levels was 1.22 eV too low (27% of the gap). This is no independent check. "}, {"for": ["25%: a dangling bond on Si, backed by three N, with Al₀.₂₅Ga₀.₇₅N"], "about": "Plane-wave PAW DFT, with waves that fade out about a cutoff of 510 eV and end at 561, the one k-point (¼, ¼, ¼) and 0.01 eV of Gaussian smearing. The meta-GGA r²SCAN and the screened hybrid HSE06 each relaxed all the atoms, at a fixed lattice. The learned potential PET-MAD proposed the forms. Each defect is in its lowest held charge, and a group such as OH is whole unless a note says otherwise. A layer's band edges are calculated apart, in the same functional on a k-mesh, and lined up by the potential at its inner atoms. They are the bulk material's, and lack a thin layer's confinement, though a monolayer's are those of the lone sheet. A crystal's have r²SCAN's shift from spin–orbit coupling, which nothing else has, and a glass's lie in the tails of its bands. Against 10 measured activation energies of H₂'s reaction with dangling bonds and of the H's loss, with zero-point terms, HSE06 was 0.35 eV off on average (16% of their size). That missed our marks, but beat predicting no change between like cases. The others' mean misses were: HISS 0.36 eV (17%), r²SCAN 0.39 eV (18%). At the Si and Ge of a channel, its barriers counted from H₂ in the gas were on average 0.33 eV too low (21%), and its energies to free an H atom 0.48 eV too high (18%). Some of the measured barriers count from H₂ dissolved in the oxide, which could move that first error by 0.1 eV (6%) either way. Those are all in Si, SiGe, SiC or SiO₂, and no other material's, passivant's or step's energy was checked. r²SCAN's anharmonic X–H stretches were on average 2.6% from 12 measured ones, some of them on free surfaces. That failed our check, as it did no better between like cases than predicting no change. Against 10 measured levels of dangling bonds at Si and SiC under SiO₂, HSE06 was 0.58 eV off on average (28% of the gap). That failed our check, as it did no better between like cases than predicting no change. On Si its +1/0 levels were on average 0.31 eV too low (28%), and its 0/−1 levels 0.13 eV too high (12%). On SiC those of a C adatom over a second-layer C, which may not be the measured centre, were 2.01 eV too high (62%). On the hollow site, which was tried afterwards, its +1/0 level was 0.43 eV too low (13%), and its 0/−1 level 0.92 eV too high (28%). Against 46 measured levels of main-group defects in bulk crystals, placed in the middle of such stacks' channels, HSE06 gave a value for 43, and was 0.13 eV off on average (7% of the gap). That missed our marks, but beat predicting no change between like cases. Against 24 measured levels of transition metals placed likewise, HSE06 was 0.18 eV off on average (13% of the gap). That passed our check. Against 9 measured levels in insulators, which are less surely assigned, HSE06 gave a value for 7, and was 0.54 eV off on average (8% of the insulator's calculated gap), mostly too low. That missed our marks, but beat predicting no change between like cases. Against 36 measured valence offsets at insulators, HSE06 was 0.73 eV off on average (36% of their size), mostly too low. That missed our marks, but beat predicting no change between like cases. HSE06's isotropic hyperfine couplings were a median of 22% from 9 measured ones. That missed our marks, but beat predicting no change between like cases. For Si₃N₄ on the polar faces of Al₀.₂₅Ga₀.₇₅N, the HSE06 barrier for holes from Al₀.₂₅Ga₀.₇₅N into amorphous Si₃N₄, at its (0001) face, is 0.83 eV (19% of the latter layer's calculated gap) under one laboratory's measurement. For Si₃N₄ on the polar faces of Al₀.₂₅Ga₀.₇₅N, the HSE06 barrier for electrons from Al₀.₂₅Ga₀.₇₅N into amorphous Si₃N₄, at its (0001) face, is 0.70 eV (94%) over one laboratory's measurement. At the nitride's K centre (a dangling bond on Si with three N behind it), HSE06 had the neutral's spin on that Si, as measured, at 6 of 6 sites, and the measured negative U at 2 of 6 sites (with no value at 1). The mean of its two levels was 1.22 eV too low (27% of the gap). This is no independent check. "}], "members": [{"member": "0%: a dangling bond on Si, backed by three N, with GaN", "note": "The stack was built round an H atom at this site, so a larger passivant may have less room than one that was there as the insulator grew. In HSE06 the passivant isn't only a cap, as it also bonds to other atoms: in charge +1 and −1, Si227; in charge 0, Ga23. Such a charge's energies aren't those of one bond. With the passivant: In charge 0 the atoms ended in different forms in HSE06 and r²SCAN, so part of their difference is one of structure. With the passivant: In HSE06's charge +1 the defect's rebonding has left Si222 short of a bond, about 4 Å away and 3.1 Å into the amorphous Si₃N₄ from interface 2, the N face, (000-1), of GaN under Si₃N₄. A carrier on such an atom counts as staying at the defect, but the place given and the model of the images don't follow it there. ", "HSE06": 1.82, "HISS": 2.24, "TASK": 1.13, "r²SCAN": 1.16}, {"member": "25%: a dangling bond on Si, backed by three N, with Al₀.₂₅Ga₀.₇₅N", "note": "The stack was built round an H atom at this site, so a larger passivant may have less room than one that was there as the insulator grew. In HSE06 the passivant isn't only a cap, as it also bonds to other atoms: in charge +1 and −1, Si227; in charge 0, Al23. Such a charge's energies aren't those of one bond. With the passivant: In HSE06's charge +1 the defect's rebonding has left Si222 short of a bond, about 4 Å away and 3.1 Å into the amorphous Si₃N₄ from interface 2, the N face, (000-1), of Al₀.₂₅Ga₀.₇₅N under Si₃N₄. A carrier on such an atom counts as staying at the defect, but the place given and the model of the images don't follow it there. ", "HSE06": 2.08, "HISS": 2.53, "TASK": 1.4, "r²SCAN": 1.41}], "agreement": {"margin": 0.05, "HISS against HSE06": {"on_each_member's_sign": {"agree": 2, "disagree": 0}, "on_each_pair's_order": {"agree": 1, "disagree": 0}, "mean_difference": 0.435, "mean_absolute_difference_as_percent_of_the_mean_size": 22.3, "mean_absolute_difference_in_changes_between_members_as_percent_of_their_mean_size": 11.5}, "TASK against HSE06": {"on_each_member's_sign": {"agree": 2, "disagree": 0}, "on_each_pair's_order": {"agree": 1, "disagree": 0}, "mean_difference": -0.685, "mean_absolute_difference_as_percent_of_the_mean_size": 35.1, "mean_absolute_difference_in_changes_between_members_as_percent_of_their_mean_size": 3.8}, "r²SCAN against HSE06": {"on_each_member's_sign": {"agree": 2, "disagree": 0}, "on_each_pair's_order": {"agree": 1, "disagree": 0}, "mean_difference": -0.665, "mean_absolute_difference_as_percent_of_the_mean_size": 34.1, "mean_absolute_difference_in_changes_between_members_as_percent_of_their_mean_size": 3.8}}}, {"quantity": "the level 0/−1 with the passivant, in eV over the valence edge of the material that each member names", "methods_and_checks": [{"for": ["0%: a dangling bond on Si, backed by three N, with GaN"], "about": "Plane-wave PAW DFT, with waves that fade out about a cutoff of 510 eV and end at 561, the one k-point (¼, ¼, ¼) and 0.01 eV of Gaussian smearing. The meta-GGA r²SCAN and the screened hybrid HSE06 each relaxed all the atoms, at a fixed lattice. The learned potential PET-MAD proposed the forms. Each defect is in its lowest held charge, and a group such as OH is whole unless a note says otherwise. A layer's band edges are calculated apart, in the same functional on a k-mesh, and lined up by the potential at its inner atoms. They are the bulk material's, and lack a thin layer's confinement, though a monolayer's are those of the lone sheet. A crystal's have r²SCAN's shift from spin–orbit coupling, which nothing else has, and a glass's lie in the tails of its bands. Against 10 measured activation energies of H₂'s reaction with dangling bonds and of the H's loss, with zero-point terms, HSE06 was 0.35 eV off on average (16% of their size). That missed our marks, but beat predicting no change between like cases. The others' mean misses were: HISS 0.36 eV (17%), r²SCAN 0.39 eV (18%). At the Si and Ge of a channel, its barriers counted from H₂ in the gas were on average 0.33 eV too low (21%), and its energies to free an H atom 0.48 eV too high (18%). Some of the measured barriers count from H₂ dissolved in the oxide, which could move that first error by 0.1 eV (6%) either way. Those are all in Si, SiGe, SiC or SiO₂, and no other material's, passivant's or step's energy was checked. r²SCAN's anharmonic X–H stretches were on average 2.6% from 12 measured ones, some of them on free surfaces. That failed our check, as it did no better between like cases than predicting no change. Against 10 measured levels of dangling bonds at Si and SiC under SiO₂, HSE06 was 0.58 eV off on average (28% of the gap). That failed our check, as it did no better between like cases than predicting no change. On Si its +1/0 levels were on average 0.31 eV too low (28%), and its 0/−1 levels 0.13 eV too high (12%). On SiC those of a C adatom over a second-layer C, which may not be the measured centre, were 2.01 eV too high (62%). On the hollow site, which was tried afterwards, its +1/0 level was 0.43 eV too low (13%), and its 0/−1 level 0.92 eV too high (28%). Against 46 measured levels of main-group defects in bulk crystals, placed in the middle of such stacks' channels, HSE06 gave a value for 43, and was 0.13 eV off on average (7% of the gap). That missed our marks, but beat predicting no change between like cases. Against 24 measured levels of transition metals placed likewise, HSE06 was 0.18 eV off on average (13% of the gap). That passed our check. Against 9 measured levels in insulators, which are less surely assigned, HSE06 gave a value for 7, and was 0.54 eV off on average (8% of the insulator's calculated gap), mostly too low. That missed our marks, but beat predicting no change between like cases. Against 36 measured valence offsets at insulators, HSE06 was 0.73 eV off on average (36% of their size), mostly too low. That missed our marks, but beat predicting no change between like cases. HSE06's isotropic hyperfine couplings were a median of 22% from 9 measured ones. That missed our marks, but beat predicting no change between like cases. For Si₃N₄ on the polar faces of GaN, the HSE06 barrier for holes from amorphous Si₃N₄ into GaN, at its (0001) face, is 0.10 eV (23%) over the median of 4 laboratories' measurements, which span 1.6 eV. For Si₃N₄ on the polar faces of GaN, the HSE06 barrier for holes from GaN into amorphous Si₃N₄, at its (000-1) face, is 0.51 eV (11% of the latter layer's calculated gap) under the median of 2 laboratories' measurements. At the nitride's K centre (a dangling bond on Si with three N behind it), HSE06 had the neutral's spin on that Si, as measured, at 6 of 6 sites, and the measured negative U at 2 of 6 sites (with no value at 1). The mean of its two levels was 1.22 eV too low (27% of the gap). This is no independent check. "}, {"for": ["25%: a dangling bond on Si, backed by three N, with Al₀.₂₅Ga₀.₇₅N"], "about": "Plane-wave PAW DFT, with waves that fade out about a cutoff of 510 eV and end at 561, the one k-point (¼, ¼, ¼) and 0.01 eV of Gaussian smearing. The meta-GGA r²SCAN and the screened hybrid HSE06 each relaxed all the atoms, at a fixed lattice. The learned potential PET-MAD proposed the forms. Each defect is in its lowest held charge, and a group such as OH is whole unless a note says otherwise. A layer's band edges are calculated apart, in the same functional on a k-mesh, and lined up by the potential at its inner atoms. They are the bulk material's, and lack a thin layer's confinement, though a monolayer's are those of the lone sheet. A crystal's have r²SCAN's shift from spin–orbit coupling, which nothing else has, and a glass's lie in the tails of its bands. Against 10 measured activation energies of H₂'s reaction with dangling bonds and of the H's loss, with zero-point terms, HSE06 was 0.35 eV off on average (16% of their size). That missed our marks, but beat predicting no change between like cases. The others' mean misses were: HISS 0.36 eV (17%), r²SCAN 0.39 eV (18%). At the Si and Ge of a channel, its barriers counted from H₂ in the gas were on average 0.33 eV too low (21%), and its energies to free an H atom 0.48 eV too high (18%). Some of the measured barriers count from H₂ dissolved in the oxide, which could move that first error by 0.1 eV (6%) either way. Those are all in Si, SiGe, SiC or SiO₂, and no other material's, passivant's or step's energy was checked. r²SCAN's anharmonic X–H stretches were on average 2.6% from 12 measured ones, some of them on free surfaces. That failed our check, as it did no better between like cases than predicting no change. Against 10 measured levels of dangling bonds at Si and SiC under SiO₂, HSE06 was 0.58 eV off on average (28% of the gap). That failed our check, as it did no better between like cases than predicting no change. On Si its +1/0 levels were on average 0.31 eV too low (28%), and its 0/−1 levels 0.13 eV too high (12%). On SiC those of a C adatom over a second-layer C, which may not be the measured centre, were 2.01 eV too high (62%). On the hollow site, which was tried afterwards, its +1/0 level was 0.43 eV too low (13%), and its 0/−1 level 0.92 eV too high (28%). Against 46 measured levels of main-group defects in bulk crystals, placed in the middle of such stacks' channels, HSE06 gave a value for 43, and was 0.13 eV off on average (7% of the gap). That missed our marks, but beat predicting no change between like cases. Against 24 measured levels of transition metals placed likewise, HSE06 was 0.18 eV off on average (13% of the gap). That passed our check. Against 9 measured levels in insulators, which are less surely assigned, HSE06 gave a value for 7, and was 0.54 eV off on average (8% of the insulator's calculated gap), mostly too low. That missed our marks, but beat predicting no change between like cases. Against 36 measured valence offsets at insulators, HSE06 was 0.73 eV off on average (36% of their size), mostly too low. That missed our marks, but beat predicting no change between like cases. HSE06's isotropic hyperfine couplings were a median of 22% from 9 measured ones. That missed our marks, but beat predicting no change between like cases. For Si₃N₄ on the polar faces of Al₀.₂₅Ga₀.₇₅N, the HSE06 barrier for holes from Al₀.₂₅Ga₀.₇₅N into amorphous Si₃N₄, at its (0001) face, is 0.83 eV (19% of the latter layer's calculated gap) under one laboratory's measurement. For Si₃N₄ on the polar faces of Al₀.₂₅Ga₀.₇₅N, the HSE06 barrier for electrons from Al₀.₂₅Ga₀.₇₅N into amorphous Si₃N₄, at its (0001) face, is 0.70 eV (94%) over one laboratory's measurement. At the nitride's K centre (a dangling bond on Si with three N behind it), HSE06 had the neutral's spin on that Si, as measured, at 6 of 6 sites, and the measured negative U at 2 of 6 sites (with no value at 1). The mean of its two levels was 1.22 eV too low (27% of the gap). This is no independent check. "}], "members": [{"member": "0%: a dangling bond on Si, backed by three N, with GaN", "note": "In HSE06 these two charges are never the lowest together. The stack was built round an H atom at this site, so a larger passivant may have less room than one that was there as the insulator grew. In HSE06 the passivant isn't only a cap, as it also bonds to other atoms: in charge +1 and −1, Si227; in charge 0, Ga23. Such a charge's energies aren't those of one bond. With the passivant: In charge 0 the atoms ended in different forms in HSE06 and r²SCAN, so part of their difference is one of structure. With the passivant: In HSE06's charge +1 the defect's rebonding has left Si222 short of a bond, about 4 Å away and 3.1 Å into the amorphous Si₃N₄ from interface 2, the N face, (000-1), of GaN under Si₃N₄. A carrier on such an atom counts as staying at the defect, but the place given and the model of the images don't follow it there. ", "HSE06": 0.67, "HISS": 1.07, "TASK": 0.11, "r²SCAN": 0.17}, {"member": "25%: a dangling bond on Si, backed by three N, with Al₀.₂₅Ga₀.₇₅N", "note": "In HSE06 these two charges are never the lowest together. The stack was built round an H atom at this site, so a larger passivant may have less room than one that was there as the insulator grew. In HSE06 the passivant isn't only a cap, as it also bonds to other atoms: in charge +1 and −1, Si227; in charge 0, Al23. Such a charge's energies aren't those of one bond. With the passivant: In HSE06's charge +1 the defect's rebonding has left Si222 short of a bond, about 4 Å away and 3.1 Å into the amorphous Si₃N₄ from interface 2, the N face, (000-1), of Al₀.₂₅Ga₀.₇₅N under Si₃N₄. A carrier on such an atom counts as staying at the defect, but the place given and the model of the images don't follow it there. ", "HSE06": 1.09, "HISS": 1.55, "TASK": 0.58, "r²SCAN": 0.62}], "agreement": {"margin": 0.05, "HISS against HSE06": {"on_each_member's_sign": {"agree": 2, "disagree": 0}, "on_each_pair's_order": {"agree": 1, "disagree": 0}, "mean_difference": 0.43, "mean_absolute_difference_as_percent_of_the_mean_size": 48.9, "mean_absolute_difference_in_changes_between_members_as_percent_of_their_mean_size": 14.3}, "TASK against HSE06": {"on_each_member's_sign": {"agree": 2, "disagree": 0}, "on_each_pair's_order": {"agree": 1, "disagree": 0}, "mean_difference": -0.535, "mean_absolute_difference_as_percent_of_the_mean_size": 60.8, "mean_absolute_difference_in_changes_between_members_as_percent_of_their_mean_size": 11.9}, "r²SCAN against HSE06": {"on_each_member's_sign": {"agree": 2, "disagree": 0}, "on_each_pair's_order": {"agree": 1, "disagree": 0}, "mean_difference": -0.485, "mean_absolute_difference_as_percent_of_the_mean_size": 55.1, "mean_absolute_difference_in_changes_between_members_as_percent_of_their_mean_size": 7.1}}}]}